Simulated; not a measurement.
{"fragment": "N2H4", "formula": "H4N2", "covered_by": "NH*, 8 in the cell, or 7.9 a nm²", "face": "Rh(111)", "about": "Part of a network of reactions for the thermal atomic layer deposition of Rh on itself. The slab was cut from the crystal at rev-vdW-DF2's lattice (a = 3.811 Å), and is 6.6 Å thick, with its lowest 50% of atoms held. In rev-vdW-DF2's tests of this slab with Cl, CO and an adatom, a finer k-mesh than the energies' moved an energy of adsorption by up to 0.01 eV (0.6%), a wider cell (where the site was the same) by 0.04 eV (2.1%), and more held layers by 0.06 eV (3.0%), where the percentages are of those energies' mean size. The clean slab has no moment in rev-vdW-DF2, but r²SCAN+rVV10 has a magnetic state that is 3 meV an atom lower, which isn't used.", "method": "Plane-wave PAW DFT in our DFT code. rev-vdW-DF2 made the structures and vibrations, from starts that learned potentials proposed, and r²SCAN+rVV10, optB88-vdW and RPBE are single points on those structures. optB88-vdW is close kin to rev-vdW-DF2, so their agreement shows little. RPBE has no dispersion, so it binds large fragments too weakly, to the slab and to each other. A star marks what is adsorbed. Energies are electronic, with no zero-point energy unless they say so. PET-MAD ran with D3 dispersion. The slab is Rh64, with its lowest 32 atoms held, in a cell of 1.01 nm² by 25 Å, with a dipole correction. Its k-mesh is 2×2 shifted for structures and 3×3 shifted for energies, which are extrapolated from a Gaussian smearing of 0.2 eV. Each energy had a search for lower electronic states. rev-vdW-DF2's also tested for a magnet, and the other methods have spin only where it found one. In a bond or a structure the slab's atoms are marked (s) and the layer's (l), and z is from the slab's highest atom under the layer alone. Atoms count as bonded within 1.22 times the sum of their covalent radii plus 0.1 Å, and hollows of different stacking aren't told apart. Wavenumbers are with the slab held still, so by the reduced mass the stretch of a bond to one of its atoms is too low, by up to about half where that atom is much the lighter. The layer is held still too, so the stretch of a heavy atom's bond to one of its light atoms can be several times too low. The layer's copies are spectators, and whatever the equation names is added to them. Every structure has that same count, which stay whole on the slab but are arranged anew, and its energy is taken against the layer alone, as its own search arranged it, which needn't be the lowest way. What is added can squeeze the spectators into the rest of a small cell, which can cost more than on a wide face at this coverage. Only a metal atom that is added, bare or in a complex, may bond to spectators, and not if one of its ligands is their like. Any other bond to one counts as another species, and so as another step. Whether such a layer would form, or last at a process's temperature, isn't tested here.", "the_layer_alone_in_rev-vdW-DF2": {"copies_by_their_bonds": {"N to 3 Rh": 8}}, "known_errors": ["Against 9 binding energies of H, O and small molecules on Ru, Rh and Ir, derived from measurements, the mean absolute error was 0.33 eV (29% of the mean size) in rev-vdW-DF2, 0.49 (43%) in r²SCAN+rVV10, 0.33 (29%) in optB88-vdW and 0.29 (25%) in RPBE. In rev-vdW-DF2, all of them were too strong. RPBE's error is mostly that of NH₃ and two alkanes, which it binds too weakly or not at all. In rev-vdW-DF2, 7 differences between them of over 0.2 eV (0.61 on average) were 25% off, and 100% had the right sign. So rev-vdW-DF2 missed our pass mark (0.2 eV and 25%, with differences under 50% off and 85% right in sign). Trends between faces are barely tested. No measured case had a halogen, a precursor or a large ligand, or was on Mo or a compound.", "That check is of clean faces. Among spectators only two values were checked, water's binding among O on Ru and CO's barrier to burning among O on Rh (with 0.44 of a layer, against the measured 0.5), and the mean absolute error was 0.18 eV (20% of the mean size) in rev-vdW-DF2, 0.33 (37%) in r²SCAN+rVV10, 0.18 (21%) in optB88-vdW and 0.27 (30%) in RPBE. These are too few for a pass.", "A lower arrangement may exist. A fragment that is no step's reactant has seldom had such a start.", "Of 161 random states and tops on covered faces, a search twice as long from another seed found one lower by over 0.1 eV for 29 (18%), by 1.12 eV at most, and only a higher one for 25. It found one for 1 of the 2 that had none.", "In 14 random cases with no spin in the narrower cells, VASP's r²SCAN+rVV10 gave the saddles' heights over their two ends within 0.008 eV of this program's on average (1.0% of their mean size), and 0.04 eV at worst."], "search": "The learned potential PET-MAD relaxed 56 starts, and then 32 changes to the lowest. Some were set aside, as it bonded to a spectator (1 start). Another learned potential relaxed the lowest again. DFT relaxed 5 of the proposed structures.", "reaction": "N2H4(g) → N2H4*", "its_energy_eV": {"covered": {"rev-vdW-DF2": -0.54, "r²SCAN+rVV10": -0.75, "optB88-vdW": -0.54, "RPBE": 0.47, "range": "1.22 eV, 212% of their mean size (0.21 eV without RPBE)", "signs": "differ, but only by RPBE's"}, "clean": {"rev-vdW-DF2": -1.56, "r²SCAN+rVV10": -1.76, "optB88-vdW": -1.52, "RPBE": -0.6}}, "rise_from_the_clean_face_eV": {"rev-vdW-DF2": 1.03, "r²SCAN+rVV10": 1.01, "optB88-vdW": 0.98, "RPBE": 1.07, "range": "0.09 eV, 9% of their mean size (0.05 eV without RPBE)", "signs": "agree"}, "in_rev-vdW-DF2": {"bonded": "N to 1 Rh", "bonded_on_the_clean_face": "N to 1 Rh (×2)", "bonds_to_the_slab_Å": {"N4–Rh(s)": [2.18]}, "own_bonds_Å": {"N1–H2": 1.03, "N1–H3": 1.03, "N1–N4": 1.45, "N4–H5": 1.03, "N4–H6": 1.02}, "bader_charge_e": 0.09, "bader_charges_e": {"N1": -0.68, "H2": 0.32, "H3": 0.37, "N4": -0.66, "H5": 0.37, "H6": 0.37}, "work_function_eV": {"the_layer_alone": 2.96, "with_it": 2.71}, "wavenumbers_cm-1": "113 118 156 209 261 348 561 841 1029 1065 1227 1300 1562 1587 3211 3261 3365 3381", "to_the_nearest_spectators_Å": ["N1–H(l) 2.51", "H6–N(l) 2.57", "H6–N(l) 2.58"], "structure_Å": "N1 0.00 0.00 2.87; H2 -0.31 -0.62 3.63; H3 0.62 -0.54 2.25; N4 -1.14 0.33 2.04; H5 -1.93 -0.32 2.16; H6 -1.46 1.28 2.28; Rh(s) -0.99 0.28 -0.13; H(l) 1.64 1.76 2.16; N(l) -0.98 3.54 1.16; N(l) -3.71 1.82 1.16"}, "run_times": ["a search for a fragment's layers with the learned potential PET-MAD (104 atoms): 1,187 s on 16 vCPUs (AMD EPYC).", "anneals by molecular dynamics, and relaxations with a learned potential, and not DFT (80 atoms): 91 s on one shared H100.", "relaxations with a learned potential, and not DFT, 2 runs (80 to 86 atoms): 1 s each on one shared H100.", "rev-vdW-DF2 relaxation of a slab in our DFT code, 10 runs (80 to 86 atoms): 41 to 231 s each on 16 vCPUs (AMD EPYC, Intel Xeon).", "rev-vdW-DF2 single point on a slab in our DFT code, with a search for lower electronic states, 5 runs (80 to 86 atoms): 19 to 553 s each on 16 vCPUs (AMD EPYC, Intel Xeon).", "a search for a fragment's poses with the learned potential PET-MAD (70 atoms): 148 s on 16 vCPUs (AMD EPYC).", "a search for a fragment's poses among spectators with the learned potential PET-MAD (86 atoms): 322 s on 16 vCPUs (Intel Xeon).", "r²SCAN+rVV10 single point on a slab in our DFT code, with a search for lower electronic states, 2 runs (80 to 86 atoms): 146 to 228 s each on 16 vCPUs (AMD EPYC, Intel Xeon).", "optB88-vdW single point on a slab in our DFT code, with a search for lower electronic states, 2 runs (80 to 86 atoms): 44 to 236 s each on 16 vCPUs (AMD EPYC, Intel Xeon).", "RPBE single point on a slab in our DFT code, with a search for lower electronic states, 2 runs (80 to 86 atoms): 35 to 40 s each on 16 vCPUs (AMD EPYC).", "rev-vdW-DF2 force constants of an adsorbate by finite differences in our DFT code (86 atoms): 610 s on 16 vCPUs (AMD EPYC)."]}